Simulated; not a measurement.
{"formula": "Ag2MgNiF6", "space_group": "Fm-3m", "property": "magnetic ordering temperature, exchange couplings and magnons", "method": {"name": "r²SCAN+U (U = 2.4 eV on Ni) fit to collinear orders' energies, with a classical Monte Carlo", "program": "The DFT code and UppASD 6.0.2", "known_error": "On oxides and fluorides with a U it was mostly too low, and came within a quarter of the measured ordering temperature for 7 of 9 in our first test but only 1 of 11 in a second, where it gave 0.1 to 2 times the measured one, and it was far too high for a ferromagnetic iodide."}, "notes": ["These values belong to the calculated collinear order, which may well not be the real one, and another order would have others.", "The couplings are from the energies of collinear orders, with the relaxed crystal held. 10 runs were made, in cells of up to 40 atoms. The k-meshes have 16 to 36 points.", "The model leaves out anisotropy, which can hold a collinear order against a small gain.", "The Curie–Weiss temperature is much rougher than an ordering temperature, and can have the wrong sign where couplings compete.", "A coupling's neighbours are the number of such pairs that an atom of its first site has, on average.", "With the same couplings, quantum spins S would have mean-field and Curie–Weiss temperatures (S + 1)/S times as large as these classical ones.", "With a U the couplings and magnons may still be too strong. Classical spins order too low, which can hide that in the temperature.", "The remaining notes are on the crystal's structure and ground state.", "In our tests on five chlorides and bromides, the gap in r²SCAN with a U was up to 1.5 eV too narrow. We have tested no fluoride, whose gap may be several eV too narrow.", "r²SCAN+U can choose the wrong magnetic order, or give one to a crystal that really has none."], "caution": "Some of these results are doubtful; see the notes after them.", "values": {"neel_temperature_K": null, "mean_field_temperature_K": null, "curie_weiss_temperature_K": -5.0, "model_keeps_the_order": false, "magnon_bandwidth_meV": null, "mean_spins_with_what_they_induce_μB": {"Ni": 2.0}, "chief_couplings": [{"pair": "Ni–Ni", "distance_Å": 5.56, "neighbours": 12, "spins": "67% opposed", "J_meV": -0.11}, {"pair": "Ni–Ni", "distance_Å": 7.86, "neighbours": 6, "spins": "parallel", "J_meV": 0.0}]}, "structure": {"cell": {"a": 7.862}, "sites": [["Ag", "8c", 0.25, 0.25, 0.25], ["Mg", "4a", 0, 0, 0], ["Ni", "4b", 0.5, 0.5, 0.5], ["F", "24e", 0.248, 0, 0]], "relaxed_in": "r²SCAN+U (U = 2.4 eV on Ni)", "starting_structure": "a calculated one from the Alexandria database"}, "ground_state": {"method": "r²SCAN+U", "program": "dft", "energy_above_hull_meV_per_atom": 24, "magnetic_order": "antiferromagnetic"}, "notes_on_the_results": {"notes": ["They are fitted to E = −Σ J e·e over pairs of unit vectors, so a positive J favours parallel spins. There are 2 couplings, out to 7.9 Å, which take in those of longer bonds. The fit misses the energies by 0.00 meV per spin, where those energies span 0.85 meV per spin.", "All of one atom's couplings add up to: Ni +0.39 meV. In such a sum each counts as positive where it favours this order. In the model, parallel spins lie 0.84 meV per spin above this order, with the structure held.", "Cooled in UppASD, the model ends in another collinear order, 0.01 meV per spin below this order. That gain is 4.4% of the cooled state's energy. In that state the Ni–Ni pairs at 5.56 Å that are opposed in this order have a mean cosine of −0.50, and the Ni–Ni pairs at 5.56 Å that are parallel in this order have a mean cosine of 0.00.", "In a classical Monte Carlo (UppASD) the cooled state orders at 0.57 K, against 1.6 K in mean field. Since that state isn't the collinear order that was calculated, neither of its temperatures is given as a value."]}, "run_times": {"this_property": ["r²SCAN+U single point, 8 runs (spin-polarised): from 11 s (20 atoms, 32 k-points) to 47 s (40 atoms, 16 k-points) on 4 vCPUs (AMD EPYC), summing to 2.8 min.", "r²SCAN+U single point, 2 runs (40 atoms, 16 k-points, spin-polarised): 12 to 16 s each on 16 vCPUs (AMD EPYC).", "UppASD, classical Heisenberg Monte Carlo temperature scan with the model's ground state (2 spins and 18 couplings per cell, supercells of some thousands of spins): 37 s on 16 vCPUs (AMD EPYC).", "Together these used 29 vCPU-minutes."]}}